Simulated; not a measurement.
{"formula": "Rb3ZnF6", "space_group": "I4/m", "property": "magnetocrystalline anisotropy and orbital moments", "method": {"name": "r²SCAN with spin–orbit coupling, by second variation with a local stand-in for r²SCAN's exchange–correlation kernel in the spins' response", "program": "dft", "known_error": "On 20 ferromagnetic metals in our tests, given their measured structures and orders, it had the measured easy direction for 15 and the anisotropy constant within a factor of two for 10, but another order can reverse its sign."}, "notes": ["These values belong to the calculated collinear order, which may well not be the real one, and another order would have others.", "The finest k-mesh has 1,728 points, with 106 empty bands and a smearing of 0.1 eV.", "An element's sites are numbered as they come in the structure.", "The remaining notes are on the crystal's structure and ground state.", "Without a U, r²SCAN can turn an insulating oxide or halide with moments into a metal.", "r²SCAN can give a metal moments that are too large, or that the real one lacks, and can choose the wrong order."], "caution": "The crystal's structure or ground state is in some doubt; see the notes after the results.", "structure": {"cell": {"a": 6.184, "c": 9.441}, "sites": [["Rb", "2a", 0, 0, 0], ["Rb", "4d", 0, 0.5, 0.25], ["Zn", "2b", 0, 0, 0.5], ["F", "4e", 0, 0, 0.2833], ["F", "8h", 0.2236, 0.3687, 0]], "relaxed_in": "r²SCAN", "starting_structure": "a calculated one from the Alexandria database"}, "values": {"anisotropy_constant_MJ_per_m3": null}, "ground_state": {"method": "r²SCAN", "program": "dft", "energy_above_hull_meV_per_atom": 12, "magnetic_order": "ferromagnetic", "kind_of_order_is_decided_in_this_method": false}, "notes_on_the_results": {"notes": ["None of the figures below is given as a value, since it is an oxide or a halide that comes out as a metal, which is often false and then spoils the anisotropy.", "Spin–orbit coupling is added to the collinear state by second variation. In r²SCAN the spin moments within atomic spheres are Zn 0.30, F2 0.15, F1 0.05 μB. The net spin moment gives μ₀M = 0.06 T.", "The spins come out lying in the plane at right angles to c. Along c they cost 0.123 meV per magnetic atom more, so K = −0.109 MJ/m³, to within about 0.015 from the k-points and their smearing.", "Orbital moments within atomic spheres, in second variation, with the spins along c and then along [1 0.54 0], and positive where parallel to the atom's spin: Zn 0.035 and 0.014 μB.", "The remaining notes are on the crystal's structure and ground state.", "The crystal's relaxation began in space group P-1 with 10 atoms in the primitive cell, and ended within 0.03 Å of the higher symmetry of space group I4/m.", "The magnetic order is undecided, since the lowest states are too close to rank with confidence."]}, "run_times": {"this_property": ["r²SCAN single point with force-theorem magnetic anisotropy, 2 runs (10 atoms, 6×6×6 k-mesh, spin-polarised): 35 s and 2.5 min (12×12×12 k-mesh for the non-self-consistent bands) on 16 vCPUs (AMD EPYC).", "pymatgen, Ewald sums of magnetic dipoles: 1 s on 4 vCPUs (AMD EPYC).", "Together these used 49 vCPU-minutes."]}}